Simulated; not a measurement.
{"formula": "Na3BaSr2BiAs2", "space_group": "Amm2", "property": "electric field gradients and quadrupole couplings", "method": {"name": "r²SCAN+rVV10", "program": "dft", "known_error": "In our tests on 74 crystals, 83 quadrupole couplings of various elements lay typically 10% from the measured ones, and within 25% four times in five, though small ones can be far off."}, "notes": ["The gradients are for atoms at rest. Vzz is the tensor's principal value of largest size. A coupling is the size of eQVzz/h, for the isotope's tabulated quadrupole moment Q (Stone, IAEA, INDC(NDS)-0833, 2021, and for Bi arXiv:2503.19488). A site's number counts its element's sites in the structure's order. The gradients are calculated with harder PAW data than usual, which can change the gradients at elements other than Bi by about a tenth.", "Spin–orbit coupling is left out, which can move the gradients at and beside Bi. In our tests it moved some heavy elements' by next to nothing, and Bi's in Bi₂Se₃ by over half.", "The remaining notes are on the crystal's structure and ground state.", "Without spin–orbit coupling, the gap in r²SCAN+rVV10 of a compound of Pb, Bi or Po can be far wider than the real one, as it is in PbTe and Bi₂Te₃.", "With spin–orbit coupling a gap in r²SCAN+rVV10 is usually too narrow, so it needn't be nearer the real one than the gap without."], "structure": {"cell": {"a": 4.758, "b": 14.031, "c": 7.978}, "sites": [["Na", "2a", 0, 0, 0], ["Na", "4d", 0, 0.127, 0.3768], ["Ba", "2b", 0.5, 0, 0.6871], ["Sr", "4e", 0.5, 0.2152, 0.0389], ["Bi", "2b", 0.5, 0, 0.2458], ["As", "4d", 0, 0.1711, 0.7546]], "relaxed_in": "r²SCAN+rVV10", "starting_structure": "a calculated one from the Open Quantum Materials Database"}, "values": {"sites": {"Na1": {"Vzz_1e21_V_per_m2": -0.173, "asymmetry": 0.71, "isotope": "23Na", "quadrupole_coupling_size_MHz": 0.434, "highest_NQR_line_MHz": 0.235}, "Na2": {"Vzz_1e21_V_per_m2": -0.51, "asymmetry": 0.56, "isotope": "23Na", "quadrupole_coupling_size_MHz": 1.28, "highest_NQR_line_MHz": 0.671}, "Ba": {"Vzz_1e21_V_per_m2": 10.9, "asymmetry": 0.09, "isotope": "137Ba", "quadrupole_coupling_size_MHz": 62.4, "highest_NQR_line_MHz": 31.3}, "Sr": {"Vzz_1e21_V_per_m2": 5.96, "asymmetry": 0.02, "isotope": "87Sr", "quadrupole_coupling_size_MHz": 44.0, "highest_NQR_line_MHz": 7.33}, "Bi": {"Vzz_1e21_V_per_m2": -23.1, "asymmetry": 0.27, "Vzz_axis": "along a", "isotope": "209Bi", "quadrupole_coupling_size_MHz": 235, "highest_NQR_line_MHz": 39.0}, "As": {"Vzz_1e21_V_per_m2": 1.73, "asymmetry": 0.02, "isotope": "75As", "quadrupole_coupling_size_MHz": 13.0, "highest_NQR_line_MHz": 6.5}}}, "ground_state": {"method": "r²SCAN+rVV10", "program": "dft", "energy_above_hull_meV_per_atom": 24, "magnetic_order": "none"}, "notes_on_the_results": {"notes": ["By Löwdin's projections, Bi's p orbital along the axis of Vzz holds 1.55 electrons, and the two across it 1.41 each on average. These counts move charge from anions to cations, so they compare only between sites with like neighbours, and to about 0.03 electron. In our tests an imbalance of under 0.2 electron followed the gradient poorly."]}, "run_times": {"this_property": ["r²SCAN+rVV10 single point with electric field gradients (9 atoms, 144 k-points, 800 eV cutoff): 74 s on 4 vCPUs (Intel Xeon).", "r²SCAN+rVV10 single point (9 atoms, 144 k-points): 52 s on 4 vCPUs (Intel Xeon).", "Together these used 8.4 vCPU-minutes."]}}